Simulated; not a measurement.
{"formula": "Sb8Te9", "space_group": "R-3m", "property": "pair of antisites", "of": {"defect": "Sb and Te on each other's sites", "charge": 0}, "method": {"name": "r²SCAN+rVV10 supercell, relaxed in a fixed cell", "program": "dft", "known_error": "It wasn't checked against measurement; in seven tests a larger cell changed it by up to 0.34 eV, and may change it by more where the two atoms aren't neighbours or leave their sites."}, "notes": ["Two nearby atoms of unlike elements, from among Sb and Te, were exchanged in a supercell of 136 atoms that repeats every 11.4 Å, and all atoms were relaxed in the fixed cell.", "An element's sites are numbered in the order in which the structure lists them.", "The values leave out spin–orbit coupling."], "caution": "The crystal's structure or ground state is in some doubt; see the notes after the results.", "values": {"energy_to_exchange_two_nearby_atoms_eV": 0.33}, "structure": {"cell": {"a": 4.293, "c": 103.94}, "sites": [["Sb", "6c", 0, 0, 0.1179], ["Sb", "6c", 0, 0, 0.174], ["Sb", "6c", 0, 0, 0.3523], ["Sb", "6c", 0, 0, 0.4133], ["Te", "3a", 0, 0, 0], ["Te", "6c", 0, 0, 0.0637], ["Te", "6c", 0, 0, 0.2343], ["Te", "6c", 0, 0, 0.2981], ["Te", "6c", 0, 0, 0.4676]], "relaxed_in": "r²SCAN+rVV10", "starting_structure": "a measured one from the Crystallography Open Database"}, "ground_state": {"method": "r²SCAN+rVV10", "program": "dft", "energy_above_hull_meV_per_atom": 0, "magnetic_order": "none"}, "notes_on_the_results": {"notes": ["The cheapest pair is Sb2–Te5 (3.59 Å), whose exchange takes 0.33 eV.", "The mean distance to the atoms that were nearest to each site goes from 2.91 to 2.95 Å with Te on Sb2's site (3 Sb) and from 3.01 to 2.94 Å with Sb on Te5's site (3 Sb).", "A learned potential (PET-OMat) gave DFT its first guesses, and found no other low minimum by pushing the atoms around this pair, leaving aside any in which it goes back. Also relaxed: Sb2–Te3 (6.27 Å), 0.22 eV higher; Sb1–Te5 (3.01 Å), 0.47 eV higher; Sb4–Te2 (3.00 Å), 0.62 eV higher; Sb3–Te4 (3.00 Å), 0.65 eV higher; Sb1–Te2 (5.63 Å), 0.74 eV higher; Sb4–Te5 (5.64 Å), 0.76 eV higher; Sb1–Te3 (3.16 Å), 0.79 eV higher; Sb4–Te3 (3.17 Å), 0.86 eV higher; Sb3–Te2 (5.27 Å), 0.95 eV higher; Sb4–Te4 (5.27 Å), 0.95 eV higher. A further pair was relaxed only with that potential, which puts Sb3–Te1 (3.17 Å) higher, though it can misrank them.", "The remaining notes are on the crystal's structure and ground state.", "The ground state's bands, in r²SCAN+rVV10, touch or overlap only slightly, and that functional can close a real gap.", "Spin–orbit coupling takes the ground state's density of states at the Fermi level from 0.01 to 0.03 per eV per atom."]}, "run_times": {"this_property": ["The learned potential PET-OMat, relaxations of a supercell with an antisite pair (136 atoms, 12 defect positions): 57 s on 16 vCPUs (AMD EPYC).", "r²SCAN+rVV10 relaxation in a fixed cell, 12 runs (136 atoms, 4 k-points): from 2.4 min (6 steps) to 3.9 min (8 steps) on 16 vCPUs (AMD EPYC), summing to 37 min.", "r²SCAN+rVV10 single point, 24 runs: from 12 s (17 atoms, 120 k-points) to 5.0 min (136 atoms, 15 k-points) on 16 vCPUs (AMD EPYC), summing to 70 min.", "r²SCAN+rVV10 single point (17 atoms, 32 k-points): 24 s on 4 vCPUs (AMD EPYC).", "Together these used 29 vCPU-hours.", "Its runs, timed or not, include those on the perfect crystal."]}}